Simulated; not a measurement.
{"formula": "Nb4FeSi", "space_group": "P4/mcc", "property": "magnetic moments under pressure", "method": {"name": "r²SCAN, from cells of slightly less and more volume with the shape and atoms relaxed, at 0 K", "program": "dft", "known_error": "In our tests of r²SCAN on three strongly magnetic metals, the net moment's fall with pressure was within 12% of the measured one in two of them, but three times too small in YFe₂, and in 29 crystals whose d ln m/d ln V was 1 or more, another meta-GGA found no magnetic order in half, and typically differed by a factor of two in the rest."}, "notes": ["The remaining notes are on the crystal's structure and ground state.", "A real form can lie above another if it is made at high pressure or temperature. DFT can also misrank two forms, as r²SCAN puts rutile above anatase, and hcp Co above bcc.", "r²SCAN puts the magnetic metals Cr, Fe and Co too low in energy beside many of their compounds, so one that has been made can seem unstable, most of all where that element is among its competing phases.", "r²SCAN can give a metal moments that are too large, or that the real one lacks, and can choose the wrong order."], "structure": {"cell": {"a": 6.244, "c": 4.981}, "sites": [["Nb", "8m", 0.1557, 0.3354, 0], ["Fe", "2a", 0, 0, 0.25], ["Si", "2c", 0.5, 0.5, 0.25]], "relaxed_in": "r²SCAN", "starting_structure": "a calculated one from the Materials Project"}, "values": {"log_moment_slope_with_log_volume": 2.56, "hydrostatic_bulk_modulus_GPa": 187}, "ground_state": {"method": "r²SCAN", "program": "dft", "energy_above_hull_meV_per_atom": 79, "magnetic_order": "antiferromagnetic"}, "notes_on_the_results": {"notes": ["With 2% less and more volume (steps of 0.02 in ln V), and the shape and atoms relaxed, in the same magnetic order, the pressure changes by +3.89 and −3.59 GPa, which is a bulk modulus of 187 GPa. Each 1% of volume changes a by 0.34% and c by 0.31%.", "The integral of the spin density's size, which is 0.41 μB per atom, changes by −5.17% when squeezed and by +5.07% when stretched, so d ln m/d ln V is 2.56.", "The remaining notes are on the crystal's structure and ground state.", "Another structure of this formula, one from Alexandria in space group I422, lies 61 meV per atom below the crystal."]}, "run_times": {"this_property": ["r²SCAN relaxation in a fixed cell, 5 runs (24 atoms, 250 k-points, spin-polarised): from 25 s (2 steps) to 42 s (3 steps) on 16 vCPUs (AMD EPYC), summing to 2.9 min."]}}